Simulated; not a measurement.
{"formula": "LiRa2AmO6", "space_group": "Fm-3m", "property": "refractive index and optical absorption", "method": {"name": "r²SCAN by independent particles, moved to HSE06's gap, without excitons, local fields, phonons or spin–orbit coupling", "program": "dft", "known_error": "We have no test on magnets, and in our tests on 54 other crystals with direct gaps over 1.2 eV, it missed the refractive index measured below the gap by 3% on average."}, "notes": ["Spin–orbit coupling, which is left out, splits a partly filled f shell, and may change the gap and this spectrum markedly.", "The onsets share the error of HSE06's gap. We have no test on such magnets, and in our tests on four magnetic dioxides of actinides HSE06 missed the measured gap by 0.3 eV on average.", "The remaining notes are on the crystal's structure and ground state.", "Nearly all the compounds of Am and Ra from which the hull is built are copies of like elements' compounds, so a missing competing phase is likelier than usual.", "A partly filled 5f shell has several states in r²SCAN, and a calculation can end in one that is up to 0.1 eV per atom above the lowest, with another gap and another ranking of the magnetic orders. In our tests against measurement, r²SCAN bound trivalent americium too weakly, by about 0.8 eV for each Am atom, and tetravalent by 0.4. So it can make americium divalent where it really isn't.", "r²SCAN puts the filled 5f levels of americium too high and the empty ones too low, so the real gap may be much wider than r²SCAN's, as it was by 1.5 to 2 eV in our tests of three dioxides.", "r²SCAN can choose the wrong magnetic order, or give one to a crystal that really has none."], "caution": "Some of these results are doubtful; see the notes after them.", "values": {"refractive_index_at_long_wavelengths": 2.17, "electronic_permittivity": 4.73, "refractive_index_at_589_nm": 2.38, "abbe_number": null, "onset_of_direct_absorption_at_1_per_μm_eV": 2.17, "onset_above_band_gap_eV": 0.08, "onset_of_direct_absorption_at_10_per_μm_eV": 2.38, "direct_absorption_at_589_nm_per_μm": 0, "efficiency_of_an_ideal_solar_cell_0.5_μm_thick_by_direct_absorption_percent": 11.3}, "structure": {"cell": {"a": 8.498}, "sites": [["Li", "4a", 0, 0, 0], ["Ra", "8c", 0.25, 0.25, 0.25], ["Am", "4b", 0.5, 0.5, 0.5], ["O", "24e", 0.2636, 0, 0]], "relaxed_in": "r²SCAN", "starting_structure": "a guess, made by putting other elements into another crystal's structure, with its cell estimated from like compounds, by learned potentials and a fit to DFT's volumes"}, "ground_state": {"method": "r²SCAN", "program": "dft", "energy_above_hull_meV_per_atom": 8, "magnetic_order": "antiferromagnetic"}, "notes_on_the_results": {"notes": ["Every transition is moved up by 1.62 eV, which makes the least direct gap 2.14 eV, as in HSE06. The band gap in HSE06 is 2.09 eV, and without phonons nothing is absorbed between the two.", "The transition across r²SCAN's least direct gap is forbidden or nearly so: its Kane energy 2|p|²/m is under 0.01 eV. No transition at that point up to 3.0 eV higher has a mean Kane energy of 1 eV.", "Some polarisation reaches 1 per μm at 2.16 eV, but from 2.45 to 2.87 eV none does, and only at 2.91 eV do they all. In between, the strongest absorption falls back to 0.00 per μm, at 2.58 eV.", "Up to 9 eV, the mean ε₂, smoothed by 0.1 eV, has 6 peaks, of which the lowest in energy and the most prominent are 0.89 at 2.3 eV, 2.4 at 3.5 eV, 5.7 at 6.3 eV and 7.2 at 7.1 eV.", "The mean index doesn't rise from 656 nm to 486, where it is 2.29 and 2.29, so it has no Abbe number.", "Sunlight (AM1.5G) offers 12.7 mA/cm² above the band gap of 2.09 eV, of which a film 500 nm thick on a mirror, with no reflection at its front, absorbs 6.9 by direct transitions. With only the radiative loss of a perfect absorber with that gap, a film's efficiency would be 11.3%. That is as uncertain as the absorption near the edge.", "The shift exceeds the gap that it corrects, so the strength of the absorption near the edge is uncertain. Where that absorption is strong, the index is uncertain too, even at long wavelengths. In a magnet one shift for all transitions is crude, and those within an ion's own shell, which colour many such crystals, are missing. Its magnetic order, with its orbitals, has less symmetry than the given structure, and so adds to any difference between polarisations. Domains, or warmth, would average that part out. With Am, spin–orbit coupling could lower the edge by anything from almost nothing to about 1.2 eV, and no value from this spectrum is corrected for that. If p, d or f levels of Am form a band edge, spin–orbit coupling mixes them, which can brighten a weak or forbidden transition, though not one that parity forbids, and can shrink the spread between polarisations. r²SCAN misplaces the f levels of Am, so the transitions from or to them are unreliable.", "The order of its spins splits polarisations that the given structure makes alike, so the spread of the onsets is unsure, and the birefringence may owe something to that order.", "A weaker band lies below the main absorption, and the onset at 1 per μm may be either's.", "The remaining notes are on the crystal's structure and ground state.", "The ground state's moments on americium are the spins alone, without the orbital moments that spin–orbit coupling brings. The real moments on americium, and their order, may be quite different, or they may vanish.", "In its magnetic order, a distortion strains the crystal by up to 0.3%, which is averaged out in the structure that is given.", "Spin–orbit coupling takes the ground state's largest spin moment from 2.35 to 0.24 μB."]}, "run_times": {"this_property": ["HSE06 single point with band energies, 2 runs (20 atoms, 25 k-points, bands at 3 k-points, spin-polarised): 8.0 to 9.8 min each on 32 vCPUs (Intel Xeon).", "PBEsol+U single point, 2 runs (20 atoms, 16 k-points, spin-polarised): 17 to 42 s each on 4 vCPUs (Intel Xeon).", "PBEsol+U search for the lowest filling of the orbitals (20 atoms, 16 k-points, spin-polarised, light settings): 8.0 min on 4 vCPUs (Intel Xeon).", "HSE06 single point (20 atoms, 25 k-points, spin-polarised): 4.8 min on 16 vCPUs (Intel Xeon).", "r²SCAN single point with independent-particle optics, 2 runs (20 atoms, 196 k-points, spin-polarised): 34 s (1 k-point for the optics, 71 empty bands) and 32 min (108 empty bands, k·p interpolation between the k-points) on 16 vCPUs (Intel Xeon).", "Together these used 20 vCPU-hours."]}}